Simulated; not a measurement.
{"series": "A molecule breaks one of a surface atom's bonds (the etchant: HCl; the proton's relay: none; the surface: Si(100)-(2×1), with one Cl on each dimer atom; the site: 1; the atom's end groups: Cl; the atom's bonds to the solid: 3; the reacting element: Sn; the kind of bond: one to the solid)", "what_changes": "the bond", "about": "These values are gathered from the members' own records, and the series may have further members that aren't given here. A pair of members is compared in the methods that have both. The methods disagree on it if two put it in opposite orders, each by more than any stated margin, and it's otherwise too close to tell if one is within that margin. Signs are counted likewise. A percentage is null where the mean size is within the margin. Agreement between methods doesn't show that they're right.", "quantities": [{"quantity": "the barrier from the lowest earlier minimum on the surface to the saddle, in eV", "methods_and_checks": ["Plane-wave PAW DFT on slabs in VASP 6.6.1, with no zero-point terms. A learned potential proposed the structures, r²SCAN+rVV10 converged them, and any other method is a single point on those. Where 17 saddles from the same search were set against experiments, mostly for small molecules on silicon and metals, r²SCAN+rVV10's energy from the gas was off by 0.38 eV on average (70% of their mean size), and too low in 16. Against seven measured activation energies of eliminations from silanes, halodisilanes and germanes in the gas, r²SCAN+rVV10 with zero-point terms was off by 0.18 eV on average (8%), and missed our mark on the changes between like reactions (0.28 eV off, or about 100% of their mean size). On those molecules ωB97M-V (7%) and CCSD(T) (5%) met our marks. The highest step of one atom's removal didn't predict the measured activation energies of eight whole etches of Si and SiO₂, and missed our mark. Three of those, all by halogens or their atoms, had a stage for which no path to a stable product was found, and the other five were off by 0.8 eV on average (about 80%). These checks, and any counts of repeated searches, are from calculations in our DFT code, another code. The quickest 26 of 28 steps that were searched afresh in both codes had the same sort of outcome, though in one a search found only a part of the path. Their r²SCAN+rVV10 barriers and other energies differed by a mean 0.018 eV (under 2%), and by at most 0.05 eV but for two reaction energies (0.13 and 0.28 eV), whose searches probably found different products. The other 2 weren't compared. RPBE has no dispersion term, so can put a state that dispersion binds, as it does a large adsorbed molecule, far too high. The methods' agreement is therefore also counted without it. A value “on a cluster” is a hybrid's on the slab, corrected to the named method on a cluster that is cut from it, and so isn't independent of that hybrid's."], "members": [{"member": "to *Si (a back bond)", "note": "Its own record lists a doubt.", "r²SCAN+rVV10": 1.55, "HSE06-D3(BJ)": 1.71, "rev-vdW-DF2": 1.47, "RPBE": 2.04, "ωB97M-V on a cluster": 1.95}, {"member": "to *SiCl (a dimer bond)", "r²SCAN+rVV10": 1.58, "HSE06-D3(BJ)": 1.77, "rev-vdW-DF2": 1.5, "RPBE": 2.16, "ωB97M-V on a cluster": 1.93}], "agreement": {"margin": 0.03, "all methods but RPBE and ωB97M-V on a cluster": {"on_each_member's_sign": {"agree": 2, "disagree": 0}, "on_each_pair's_order": {"agree": 0, "disagree": 0, "too_close_to_tell": 1}}, "all methods": {"on_each_member's_sign": {"agree": 2, "disagree": 0}, "on_each_pair's_order": {"agree": 0, "disagree": 0, "too_close_to_tell": 1}}, "HSE06-D3(BJ) against r²SCAN+rVV10": {"on_each_member's_sign": {"agree": 2, "disagree": 0}, "on_each_pair's_order": {"agree": 0, "disagree": 0, "too_close_to_tell": 1}, "mean_difference": 0.175, "mean_absolute_difference_as_percent_of_the_mean_size": 11.2, "mean_absolute_difference_in_changes_between_members_as_percent_of_their_mean_size": 100.0}, "rev-vdW-DF2 against r²SCAN+rVV10": {"on_each_member's_sign": {"agree": 2, "disagree": 0}, "on_each_pair's_order": {"agree": 0, "disagree": 0, "too_close_to_tell": 1}, "mean_difference": -0.08, "mean_absolute_difference_as_percent_of_the_mean_size": 5.1, "mean_absolute_difference_in_changes_between_members_as_percent_of_their_mean_size": 0.0}, "RPBE against r²SCAN+rVV10": {"on_each_member's_sign": {"agree": 2, "disagree": 0}, "on_each_pair's_order": {"agree": 0, "disagree": 0, "too_close_to_tell": 1}, "mean_difference": 0.535, "mean_absolute_difference_as_percent_of_the_mean_size": 34.2, "mean_absolute_difference_in_changes_between_members_as_percent_of_their_mean_size": 300.0}, "ωB97M-V on a cluster against r²SCAN+rVV10": {"on_each_member's_sign": {"agree": 2, "disagree": 0}, "on_each_pair's_order": {"agree": 0, "disagree": 0, "too_close_to_tell": 1}, "mean_difference": 0.375, "mean_absolute_difference_as_percent_of_the_mean_size": 24.0, "mean_absolute_difference_in_changes_between_members_as_percent_of_their_mean_size": 166.7}}}, {"quantity": "the largest rise on the whole way from the reactants to the products, any desorption included, in eV", "methods_and_checks": ["Plane-wave PAW DFT on slabs in VASP 6.6.1, with no zero-point terms. A learned potential proposed the structures, r²SCAN+rVV10 converged them, and any other method is a single point on those. Where 17 saddles from the same search were set against experiments, mostly for small molecules on silicon and metals, r²SCAN+rVV10's energy from the gas was off by 0.38 eV on average (70% of their mean size), and too low in 16. Against seven measured activation energies of eliminations from silanes, halodisilanes and germanes in the gas, r²SCAN+rVV10 with zero-point terms was off by 0.18 eV on average (8%), and missed our mark on the changes between like reactions (0.28 eV off, or about 100% of their mean size). On those molecules ωB97M-V (7%) and CCSD(T) (5%) met our marks. The highest step of one atom's removal didn't predict the measured activation energies of eight whole etches of Si and SiO₂, and missed our mark. Three of those, all by halogens or their atoms, had a stage for which no path to a stable product was found, and the other five were off by 0.8 eV on average (about 80%). These checks, and any counts of repeated searches, are from calculations in our DFT code, another code. The quickest 26 of 28 steps that were searched afresh in both codes had the same sort of outcome, though in one a search found only a part of the path. Their r²SCAN+rVV10 barriers and other energies differed by a mean 0.018 eV (under 2%), and by at most 0.05 eV but for two reaction energies (0.13 and 0.28 eV), whose searches probably found different products. The other 2 weren't compared. RPBE has no dispersion term, so can put a state that dispersion binds, as it does a large adsorbed molecule, far too high. The methods' agreement is therefore also counted without it. A value “on a cluster” is a hybrid's on the slab, corrected to the named method on a cluster that is cut from it, and so isn't independent of that hybrid's."], "members": [{"member": "to *Si (a back bond)", "note": "Its own record lists a doubt.", "r²SCAN+rVV10": 1.55, "HSE06-D3(BJ)": 1.71, "rev-vdW-DF2": 1.47, "RPBE": 2.07, "ωB97M-V on a cluster": 1.95}, {"member": "to *SiCl (a dimer bond)", "r²SCAN+rVV10": 1.58, "HSE06-D3(BJ)": 1.77, "rev-vdW-DF2": 1.5, "RPBE": 2.16, "ωB97M-V on a cluster": 1.93}], "agreement": {"margin": 0.03, "all methods but RPBE and ωB97M-V on a cluster": {"on_each_member's_sign": {"agree": 2, "disagree": 0}, "on_each_pair's_order": {"agree": 0, "disagree": 0, "too_close_to_tell": 1}}, "all methods": {"on_each_member's_sign": {"agree": 2, "disagree": 0}, "on_each_pair's_order": {"agree": 0, "disagree": 0, "too_close_to_tell": 1}}, "HSE06-D3(BJ) against r²SCAN+rVV10": {"on_each_member's_sign": {"agree": 2, "disagree": 0}, "on_each_pair's_order": {"agree": 0, "disagree": 0, "too_close_to_tell": 1}, "mean_difference": 0.175, "mean_absolute_difference_as_percent_of_the_mean_size": 11.2, "mean_absolute_difference_in_changes_between_members_as_percent_of_their_mean_size": 100.0}, "rev-vdW-DF2 against r²SCAN+rVV10": {"on_each_member's_sign": {"agree": 2, "disagree": 0}, "on_each_pair's_order": {"agree": 0, "disagree": 0, "too_close_to_tell": 1}, "mean_difference": -0.08, "mean_absolute_difference_as_percent_of_the_mean_size": 5.1, "mean_absolute_difference_in_changes_between_members_as_percent_of_their_mean_size": 0.0}, "RPBE against r²SCAN+rVV10": {"on_each_member's_sign": {"agree": 2, "disagree": 0}, "on_each_pair's_order": {"agree": 0, "disagree": 0, "too_close_to_tell": 1}, "mean_difference": 0.55, "mean_absolute_difference_as_percent_of_the_mean_size": 35.1, "mean_absolute_difference_in_changes_between_members_as_percent_of_their_mean_size": 200.0}, "ωB97M-V on a cluster against r²SCAN+rVV10": {"on_each_member's_sign": {"agree": 2, "disagree": 0}, "on_each_pair's_order": {"agree": 0, "disagree": 0, "too_close_to_tell": 1}, "mean_difference": 0.375, "mean_absolute_difference_as_percent_of_the_mean_size": 24.0, "mean_absolute_difference_in_changes_between_members_as_percent_of_their_mean_size": 166.7}}}, {"quantity": "the saddle's energy from the gas, in eV", "methods_and_checks": ["Plane-wave PAW DFT on slabs in VASP 6.6.1, with no zero-point terms. A learned potential proposed the structures, r²SCAN+rVV10 converged them, and any other method is a single point on those. Where 17 saddles from the same search were set against experiments, mostly for small molecules on silicon and metals, r²SCAN+rVV10's energy from the gas was off by 0.38 eV on average (70% of their mean size), and too low in 16. Against seven measured activation energies of eliminations from silanes, halodisilanes and germanes in the gas, r²SCAN+rVV10 with zero-point terms was off by 0.18 eV on average (8%), and missed our mark on the changes between like reactions (0.28 eV off, or about 100% of their mean size). On those molecules ωB97M-V (7%) and CCSD(T) (5%) met our marks. The highest step of one atom's removal didn't predict the measured activation energies of eight whole etches of Si and SiO₂, and missed our mark. Three of those, all by halogens or their atoms, had a stage for which no path to a stable product was found, and the other five were off by 0.8 eV on average (about 80%). These checks, and any counts of repeated searches, are from calculations in our DFT code, another code. The quickest 26 of 28 steps that were searched afresh in both codes had the same sort of outcome, though in one a search found only a part of the path. Their r²SCAN+rVV10 barriers and other energies differed by a mean 0.018 eV (under 2%), and by at most 0.05 eV but for two reaction energies (0.13 and 0.28 eV), whose searches probably found different products. The other 2 weren't compared. RPBE has no dispersion term, so can put a state that dispersion binds, as it does a large adsorbed molecule, far too high. The methods' agreement is therefore also counted without it. A value “on a cluster” is a hybrid's on the slab, corrected to the named method on a cluster that is cut from it, and so isn't independent of that hybrid's."], "members": [{"member": "to *Si (a back bond)", "note": "Its own record lists a doubt.", "r²SCAN+rVV10": 1.34, "HSE06-D3(BJ)": 1.51, "rev-vdW-DF2": 1.28, "RPBE": 2.07, "ωB97M-V on a cluster": 1.78}, {"member": "to *SiCl (a dimer bond)", "r²SCAN+rVV10": 1.38, "HSE06-D3(BJ)": 1.56, "rev-vdW-DF2": 1.3, "RPBE": 2.18, "ωB97M-V on a cluster": 1.75}], "agreement": {"margin": 0.03, "all methods but RPBE and ωB97M-V on a cluster": {"on_each_member's_sign": {"agree": 2, "disagree": 0}, "on_each_pair's_order": {"agree": 0, "disagree": 0, "too_close_to_tell": 1}}, "all methods": {"on_each_member's_sign": {"agree": 2, "disagree": 0}, "on_each_pair's_order": {"agree": 0, "disagree": 0, "too_close_to_tell": 1}}, "HSE06-D3(BJ) against r²SCAN+rVV10": {"on_each_member's_sign": {"agree": 2, "disagree": 0}, "on_each_pair's_order": {"agree": 1, "disagree": 0}, "mean_difference": 0.175, "mean_absolute_difference_as_percent_of_the_mean_size": 12.9, "mean_absolute_difference_in_changes_between_members_as_percent_of_their_mean_size": 25.0}, "rev-vdW-DF2 against r²SCAN+rVV10": {"on_each_member's_sign": {"agree": 2, "disagree": 0}, "on_each_pair's_order": {"agree": 0, "disagree": 0, "too_close_to_tell": 1}, "mean_difference": -0.07, "mean_absolute_difference_as_percent_of_the_mean_size": 5.1, "mean_absolute_difference_in_changes_between_members_as_percent_of_their_mean_size": 50.0}, "RPBE against r²SCAN+rVV10": {"on_each_member's_sign": {"agree": 2, "disagree": 0}, "on_each_pair's_order": {"agree": 1, "disagree": 0}, "mean_difference": 0.765, "mean_absolute_difference_as_percent_of_the_mean_size": 56.3, "mean_absolute_difference_in_changes_between_members_as_percent_of_their_mean_size": 175.0}, "ωB97M-V on a cluster against r²SCAN+rVV10": {"on_each_member's_sign": {"agree": 2, "disagree": 0}, "on_each_pair's_order": {"agree": 0, "disagree": 0, "too_close_to_tell": 1}, "mean_difference": 0.405, "mean_absolute_difference_as_percent_of_the_mean_size": 29.8, "mean_absolute_difference_in_changes_between_members_as_percent_of_their_mean_size": 175.0}}}, {"quantity": "the adsorption energy, in eV", "methods_and_checks": ["Plane-wave PAW DFT on slabs in VASP 6.6.1, with no zero-point terms. A learned potential proposed the structures, r²SCAN+rVV10 converged them, and any other method is a single point on those. Where 17 saddles from the same search were set against experiments, mostly for small molecules on silicon and metals, r²SCAN+rVV10's energy from the gas was off by 0.38 eV on average (70% of their mean size), and too low in 16. Against seven measured activation energies of eliminations from silanes, halodisilanes and germanes in the gas, r²SCAN+rVV10 with zero-point terms was off by 0.18 eV on average (8%), and missed our mark on the changes between like reactions (0.28 eV off, or about 100% of their mean size). On those molecules ωB97M-V (7%) and CCSD(T) (5%) met our marks. The highest step of one atom's removal didn't predict the measured activation energies of eight whole etches of Si and SiO₂, and missed our mark. Three of those, all by halogens or their atoms, had a stage for which no path to a stable product was found, and the other five were off by 0.8 eV on average (about 80%). These checks, and any counts of repeated searches, are from calculations in our DFT code, another code. The quickest 26 of 28 steps that were searched afresh in both codes had the same sort of outcome, though in one a search found only a part of the path. Their r²SCAN+rVV10 barriers and other energies differed by a mean 0.018 eV (under 2%), and by at most 0.05 eV but for two reaction energies (0.13 and 0.28 eV), whose searches probably found different products. The other 2 weren't compared. RPBE has no dispersion term, so can put a state that dispersion binds, as it does a large adsorbed molecule, far too high. The methods' agreement is therefore also counted without it. A value “on a cluster” is a hybrid's on the slab, corrected to the named method on a cluster that is cut from it, and so isn't independent of that hybrid's."], "members": [{"member": "to *Si (a back bond)", "note": "Its own record lists a doubt.", "r²SCAN+rVV10": -0.2, "HSE06-D3(BJ)": -0.2, "rev-vdW-DF2": -0.19, "RPBE": 0.03, "ωB97M-V on a cluster": -0.17}, {"member": "to *SiCl (a dimer bond)", "r²SCAN+rVV10": -0.2, "HSE06-D3(BJ)": -0.21, "rev-vdW-DF2": -0.19, "RPBE": 0.02, "ωB97M-V on a cluster": -0.18}], "agreement": {"margin": 0.03, "all methods but RPBE and ωB97M-V on a cluster": {"on_each_member's_sign": {"agree": 2, "disagree": 0}, "on_each_pair's_order": {"agree": 0, "disagree": 0, "too_close_to_tell": 1}}, "all methods": {"on_each_member's_sign": {"agree": 0, "disagree": 0, "too_close_to_tell": 2}, "on_each_pair's_order": {"agree": 0, "disagree": 0, "too_close_to_tell": 1}}, "HSE06-D3(BJ) against r²SCAN+rVV10": {"on_each_member's_sign": {"agree": 2, "disagree": 0}, "on_each_pair's_order": {"agree": 0, "disagree": 0, "too_close_to_tell": 1}, "mean_difference": -0.005, "mean_absolute_difference_as_percent_of_the_mean_size": 2.5, "mean_absolute_difference_in_changes_between_members_as_percent_of_their_mean_size": null}, "rev-vdW-DF2 against r²SCAN+rVV10": {"on_each_member's_sign": {"agree": 2, "disagree": 0}, "on_each_pair's_order": {"agree": 0, "disagree": 0, "too_close_to_tell": 1}, "mean_difference": 0.01, "mean_absolute_difference_as_percent_of_the_mean_size": 5.0, "mean_absolute_difference_in_changes_between_members_as_percent_of_their_mean_size": null}, "RPBE against r²SCAN+rVV10": {"on_each_member's_sign": {"agree": 0, "disagree": 0, "too_close_to_tell": 2}, "on_each_pair's_order": {"agree": 0, "disagree": 0, "too_close_to_tell": 1}, "mean_difference": 0.225, "mean_absolute_difference_as_percent_of_the_mean_size": 112.5, "mean_absolute_difference_in_changes_between_members_as_percent_of_their_mean_size": null}, "ωB97M-V on a cluster against r²SCAN+rVV10": {"on_each_member's_sign": {"agree": 2, "disagree": 0}, "on_each_pair's_order": {"agree": 0, "disagree": 0, "too_close_to_tell": 1}, "mean_difference": 0.025, "mean_absolute_difference_as_percent_of_the_mean_size": 12.5, "mean_absolute_difference_in_changes_between_members_as_percent_of_their_mean_size": null}}}, {"quantity": "the reaction energy, in eV", "methods_and_checks": ["Plane-wave PAW DFT on slabs in VASP 6.6.1, with no zero-point terms. A learned potential proposed the structures, r²SCAN+rVV10 converged them, and any other method is a single point on those. Where 17 saddles from the same search were set against experiments, mostly for small molecules on silicon and metals, r²SCAN+rVV10's energy from the gas was off by 0.38 eV on average (70% of their mean size), and too low in 16. Against seven measured activation energies of eliminations from silanes, halodisilanes and germanes in the gas, r²SCAN+rVV10 with zero-point terms was off by 0.18 eV on average (8%), and missed our mark on the changes between like reactions (0.28 eV off, or about 100% of their mean size). On those molecules ωB97M-V (7%) and CCSD(T) (5%) met our marks. The highest step of one atom's removal didn't predict the measured activation energies of eight whole etches of Si and SiO₂, and missed our mark. Three of those, all by halogens or their atoms, had a stage for which no path to a stable product was found, and the other five were off by 0.8 eV on average (about 80%). These checks, and any counts of repeated searches, are from calculations in our DFT code, another code. The quickest 26 of 28 steps that were searched afresh in both codes had the same sort of outcome, though in one a search found only a part of the path. Their r²SCAN+rVV10 barriers and other energies differed by a mean 0.018 eV (under 2%), and by at most 0.05 eV but for two reaction energies (0.13 and 0.28 eV), whose searches probably found different products. The other 2 weren't compared. RPBE has no dispersion term, so can put a state that dispersion binds, as it does a large adsorbed molecule, far too high. The methods' agreement is therefore also counted without it. A value “on a cluster” is a hybrid's on the slab, corrected to the named method on a cluster that is cut from it, and so isn't independent of that hybrid's."], "members": [{"member": "to *Si (a back bond)", "note": "Its own record lists a doubt.", "r²SCAN+rVV10": 0.16, "HSE06-D3(BJ)": 0.31, "rev-vdW-DF2": 0.18, "RPBE": 0.94, "ωB97M-V on a cluster": 0.26}, {"member": "to *SiCl (a dimer bond)", "r²SCAN+rVV10": 0.1, "HSE06-D3(BJ)": 0.2, "rev-vdW-DF2": 0.13, "RPBE": 1.02, "ωB97M-V on a cluster": 0.15}], "agreement": {"margin": 0.03, "all methods but RPBE and ωB97M-V on a cluster": {"on_each_member's_sign": {"agree": 2, "disagree": 0}, "on_each_pair's_order": {"agree": 1, "disagree": 0}}, "all methods": {"on_each_member's_sign": {"agree": 2, "disagree": 0}, "on_each_pair's_order": {"agree": 0, "disagree": 1}}, "HSE06-D3(BJ) against r²SCAN+rVV10": {"on_each_member's_sign": {"agree": 2, "disagree": 0}, "on_each_pair's_order": {"agree": 1, "disagree": 0}, "mean_difference": 0.125, "mean_absolute_difference_as_percent_of_the_mean_size": 96.2, "mean_absolute_difference_in_changes_between_members_as_percent_of_their_mean_size": 83.3}, "rev-vdW-DF2 against r²SCAN+rVV10": {"on_each_member's_sign": {"agree": 2, "disagree": 0}, "on_each_pair's_order": {"agree": 1, "disagree": 0}, "mean_difference": 0.025, "mean_absolute_difference_as_percent_of_the_mean_size": 19.2, "mean_absolute_difference_in_changes_between_members_as_percent_of_their_mean_size": 16.7}, "RPBE against r²SCAN+rVV10": {"on_each_member's_sign": {"agree": 2, "disagree": 0}, "on_each_pair's_order": {"agree": 0, "disagree": 1}, "mean_difference": 0.85, "mean_absolute_difference_as_percent_of_the_mean_size": 653.8, "mean_absolute_difference_in_changes_between_members_as_percent_of_their_mean_size": 233.3}, "ωB97M-V on a cluster against r²SCAN+rVV10": {"on_each_member's_sign": {"agree": 2, "disagree": 0}, "on_each_pair's_order": {"agree": 1, "disagree": 0}, "mean_difference": 0.075, "mean_absolute_difference_as_percent_of_the_mean_size": 57.7, "mean_absolute_difference_in_changes_between_members_as_percent_of_their_mean_size": 83.3}}}]}